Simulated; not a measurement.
{"formula": "C11H12O7S", "space_group": "P2_1/m", "property": "orbital make-up of the electronic states", "method": {"name": "r²SCAN+rVV10, with Löwdin's projections of the states", "program": "our DFT code", "known_error": "In our tests on 61 crystals, our DFT code and VASP agreed within 0.05 eV on a centre and 1 point on a share nine times in ten, but another choice of orbitals often changes a share by 10 to 60% of itself, and typically moves a centre by 0.1 eV, or by 0.3 for an early metal's d and 0.7 for a metal's p."}, "notes": ["Our DFT code projects the states on free atoms' orbitals, made orthogonal by Löwdin's method, and our own script averages over energy, so counts and shares are approximate.", "A shell's centre is the mean energy of the middle 80% of its filled states, over all its element's atoms, and its marks are the means around their 10% and 90% points. Its count includes its share of the bonds, so a formally empty shell has one too.", "What a shell has below the lowest energy that is counted, as in the 2s bands of N, O and F, is left out, so its count can be short.", "Energies are from the valence-band top, and states are counted down to −12 eV. A shell may have gaps between its marks, so its centre is a mean and needn't be a level. Weight in a distant band can pull a mark far out, and the centre too.", "The shares of the highest filled and the lowest empty state are means over any states that are degenerate with them. Those within 0.3 eV can differ, since a flatter band nearby can outweigh that state.", "The rest of the states lies in shells that aren't named, such as most elements' outer s, or in no orbital, as between the atoms.", "The remaining notes are on the crystal's structure and ground state.", "In a crystal of molecules, the gap in r²SCAN+rVV10 was typically 35 to 45% narrower than by G₀W₀ in our tests."], "structure": {"cell": {"a": 8.612, "b": 6.501, "c": 10.589, "beta": 96.73}, "sites": [["C", "2e", 0.0164, 0.25, 0.2926], ["C", "2e", 0.0821, 0.25, 0.5285], ["C", "2e", 0.1317, 0.25, 0.4078], ["C", "2e", 0.1473, 0.25, 0.7667], ["C", "2e", 0.1934, 0.25, 0.6357], ["C", "2e", 0.2904, 0.25, 0.3946], ["C", "2e", 0.3519, 0.25, 0.6214], ["C", "2e", 0.4012, 0.25, 0.5012], ["C", "2e", 0.571, 0.25, 0.4877], ["C", "4f", 0.3651, 0.5436, 0.1146], ["H", "2e", -0.0058, 0.25, 0.111], ["H", "2e", 0.3282, 0.25, 0.3011], ["H", "2e", 0.4375, 0.25, 0.7045], ["H", "2e", 0.7116, 0.25, 0.3596], ["H", "2e", 0.9582, 0.25, 0.5392], ["H", "2e", 0.9644, 0.25, 0.8566], ["H", "4f", 0.3221, 0.5656, 0.2066], ["H", "4f", 0.3186, 0.0961, 0.0681], ["H", "4f", 0.4928, 0.5446, 0.1243], ["O", "2e", -0.0058, 0.25, 0.7679], ["O", "2e", 0.0797, 0.25, 0.1856], ["O", "2e", 0.2421, 0.25, 0.8623], ["O", "2e", 0.5977, 0.25, 0.3668], ["O", "2e", 0.6733, 0.25, 0.5774], ["O", "2e", 0.8743, 0.25, 0.2947], ["O", "2e", 0.8814, 0.25, 0.9867], ["S", "2e", 0.7038, 0.25, 0.9881]], "relaxed_in": "r²SCAN+rVV10", "starting_structure": "a measured one from the Crystallography Open Database"}, "values": {"filled_shells": {"C 2p": {"electrons_per_atom": 2.7, "centre_eV": -4.56, "lower_mark_eV": -9.0, "upper_mark_eV": -0.8}, "H 1s": {"electrons_per_atom": 0.6, "centre_eV": -5.36, "lower_mark_eV": -9.8, "upper_mark_eV": -2.7}, "O 2p": {"electrons_per_atom": 4.7, "centre_eV": -3.17, "lower_mark_eV": -7.7, "upper_mark_eV": -0.3}, "S 3p": {"electrons_per_atom": 2.7, "centre_eV": -3.88, "lower_mark_eV": -6.1, "upper_mark_eV": -0.1}}, "shares_within_0.3_eV_of_the_valence_band_top_percent": {"O 2p": 64, "C 2p": 20, "S 3p": 10, "H 1s": 2, "the rest": 5}, "shares_within_0.3_eV_of_the_conduction_band_bottom_percent": {"C 2p": 78, "O 2p": 17, "the rest": 4}, "shares_of_the_highest_filled_state_percent": {"O 2p": 54, "S 3p": 23, "C 2p": 11, "H 1s": 4, "the rest": 8}, "shares_of_the_lowest_empty_state_percent": {"C 2p": 78, "O 2p": 18, "the rest": 4}}, "ground_state": {"method": "r²SCAN+rVV10", "program": "our DFT code", "energy_above_hull_meV_per_atom": 168, "magnetic_order": "none"}, "notes_on_the_results": {"notes": ["The remaining notes are on the crystal's structure and ground state.", "Its volume ends 8% smaller than in the measured structure from which it began. The calculation leaves out thermal and zero-point expansion."]}, "run_times": {"this_property": ["Our DFT code, r²SCAN+rVV10 single point with density of states (62 atoms, 36 k-points, 378-point k-mesh for the density of states): 2.1 min on 16 vCPUs (Intel Xeon)."]}}